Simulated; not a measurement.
{"material": "amorphous Ga₀.₅Ta₀.₅O₁.₄₅N₀.₃₆ on GaN", "family": "amorphous insulators on GaN and silicon carbide", "design": {"channel": "GaN", "host": "Ga", "guest": "Ta", "share": 0.5, "nitrogen": 0.2}, "what": "one periodic stack of amorphous Ga₀.₅Ta₀.₅O₁.₄₅N₀.₃₆ and GaN(0001), with two interfaces", "formula": "Ga140Ta20H18N136O65", "method": "Quenched from the melt with the learned potential PET-MAD, and partly relaxed in r²SCAN with the channel's inner planes held. The barriers use this stack's line-up, HSE06 edges for the channel, and dielectric-dependent PBE0 edges for the vibrating glass. The channel is two mirrored halves, whose backs are capped with hydrogen and face each other across a gap.", "check_against_measurements": {"summary": "Barriers for holes were compared with 18 photoemission values from three groups, mostly of simple oxides on GaN. A change of insulator within one group's values was 0.63 eV off, against 1.03 eV for predicting no change, but among the metal oxides alone it was hardly better than predicting no change. Barriers for electrons failed the same check (1.6 eV off, no better than no change), and oxynitrides, the interface's own dipole and the other properties are unchecked.", "properties": {"barrier for holes": {"bar": "missed, with an error in a change of 0.63 eV, where 0.5 was allowed and predicting no change gives 1.03", "least_change_taken_as_resolved": "0.65 eV"}}, "failed": {"barrier for electrons": "an error in a change of 1.63 eV, against a bar of 0.50 and 1.60 for predicting no change"}}, "known_limit": "Against 12 measured cases on GaN and SiC, ten of this method's conduction edges were within about 0.8 eV, as often high as low. MgO's was about 3 eV too low, and that of an oxide of Al and Ti 1.5 eV too high. So a change in the barrier for electrons between insulators was no better than predicting none.", "caveats": ["By our own rule, a cell is partly crystallised if its cations' strongest Bragg peak is over half a perfect crystal's. Glassy ones have 0.15 to 0.4 of it, and some lie between.", "The hybrid's gaps of these glasses can miss those of real films by about 2 eV either way. Silica's is 9.9 eV against a measured 8.9 (Afanas'ev and Stesmans, 2000), and MgO's barriers on GaN are 2.3 eV for holes and 0.1 for electrons, against a measured 1.2 and 2.8 (Supardan and colleagues, 2019)."], "against_photoemission": "This very pair wasn't compared. In the check's Ga₂O₃ on GaN, the insulator's conduction edge over the channel's valence edge is 0.38 eV below one group's measured value, and the barrier for holes is within 0.1 eV of one group's measured value. In the check's Ta₂O₅ on GaN, the insulator's conduction edge over the channel's valence edge is 0.78 eV above one group's measured value, and the barrier for holes is 0.44 eV above one group's measured value. Nitrogen moves the valence edge, and this design may miss by another amount.", "quench_ps": 14.1, "partly_crystallised": false, "strongest_bragg_peak_of_the_cations": 0.226, "barriers_ev": {"electrons": 1.738, "holes": -0.215}, "r2scan_gap_at_one_k_point_ev": 1.447, "largest_force_left_ev_angstrom": 0.113, "structure_from_learned_potential": {"lattice_angstrom": [[9.567, 5.524, 0.0], [-9.567, 5.524, 0.0], [0.0, 0.0, 45.816]], "sites_fractional": [["Ga", 0.0045, 0.5044, 0.6121], ["Ga", 0.1706, 0.8354, 0.6105], ["Ga", 0.0023, 0.0012, 0.6047], ["Ga", 0.172, 0.3358, 0.6109], ["Ga", 0.3349, 0.6649, 0.6108], ["Ga", 0.3405, 0.1696, 0.6107], ["Ga", 0.5033, 0.5056, 0.6126], ["Ga", 0.6709, 0.8367, 0.6129], ["Ga", 0.5022, 0.0026, 0.6115], ["Ga", 0.6682, 0.3367, 0.6147], ["Ga", 0.8351, 0.665, 0.6124], ["Ga", 0.8371, 0.1742, 0.6138], ["N", 0.1696, 0.669, 0.5978], ["N", 0.3351, 0.001, 0.5967], ["N", 0.1703, 0.1665, 0.5977], ["N", 0.3376, 0.5004, 0.5965], ["N", 0.5043, 0.8344, 0.5989], ["N", 0.5044, 0.3396, 0.598], ["N", 0.672, 0.6716, 0.5987], ["N", 0.8362, 0.0061, 0.599], ["N", 0.6704, 0.1706, 0.5992], ["N", 0.8358, 0.5007, 0.5985], ["N", 0.0005, 0.8329, 0.598], ["N", 0.0034, 0.3361, 0.5988], ["Ga", 0.1669, 0.6663, 0.5553], ["Ga", 0.3338, 0.0002, 0.5549], ["Ga", 0.1691, 0.1684, 0.5545], ["Ga", 0.3347, 0.5002, 0.5549], ["Ga", 0.5003, 0.8333, 0.5559], ["Ga", 0.5016, 0.335, 0.5558], ["Ga", 0.6669, 0.6668, 0.556], ["Ga", 0.8316, 0.0009, 0.5552], ["Ga", 0.6671, 0.168, 0.5563], ["Ga", 0.833, 0.4992, 0.556], ["Ga", 0.9997, 0.8312, 0.5547], ["Ga", 0.0001, 0.3337, 0.5559], ["N", 0.0, 0.5, 0.5417], ["N", 0.1667, 0.8333, 0.5417], ["N", 0.0, 0.0, 0.5417], ["N", 0.1667, 0.3333, 0.5417], ["N", 0.3333, 0.6667, 0.5417], ["N", 0.3333, 0.1667, 0.5417], ["N", 0.5, 0.5, 0.5417], ["N", 0.6667, 0.8333, 0.5417], ["N", 0.5, 0.0, 0.5417], ["N", 0.6667, 0.3333, 0.5417], ["N", 0.8333, 0.6667, 0.5417], ["N", 0.8333, 0.1667, 0.5417], ["Ga", 0.0, 0.5, 0.499], ["Ga", 0.1667, 0.8333, 0.499], ["Ga", 0.0, 0.0, 0.499], ["Ga", 0.1667, 0.3333, 0.499], ["Ga", 0.3333, 0.6667, 0.499], ["Ga", 0.3333, 0.1667, 0.499], ["Ga", 0.5, 0.5, 0.499], ["Ga", 0.6667, 0.8333, 0.499], ["Ga", 0.5, 0.0, 0.499], ["Ga", 0.6667, 0.3333, 0.499], ["Ga", 0.8333, 0.6667, 0.499], ["Ga", 0.8333, 0.1667, 0.499], ["N", 0.1667, 0.6667, 0.4851], ["N", 0.3333, 1.0, 0.4851], ["N", 0.1667, 0.1667, 0.4851], ["N", 0.3333, 0.5, 0.4851], ["N", 0.5, 0.8333, 0.4851], ["N", 0.5, 0.3333, 0.4851], ["N", 0.6667, 0.6667, 0.4851], ["N", 0.8333, 1.0, 0.4851], ["N", 0.6667, 0.1667, 0.4851], ["N", 0.8333, 0.5, 0.4851], ["N", 0.0, 0.8333, 0.4851], ["N", 1.0, 0.3333, 0.4851], ["Ga", 0.1667, 0.6667, 0.4423], ["Ga", 0.3333, 1.0, 0.4423], ["Ga", 0.1667, 0.1667, 0.4423], ["Ga", 0.3333, 0.5, 0.4423], ["Ga", 0.5, 0.8333, 0.4423], ["Ga", 0.5, 0.3333, 0.4423], ["Ga", 0.6667, 0.6667, 0.4423], ["Ga", 0.8333, 1.0, 0.4423], ["Ga", 0.6667, 0.1667, 0.4423], ["Ga", 0.8333, 0.5, 0.4423], ["Ga", 0.0, 0.8333, 0.4423], ["Ga", 1.0, 0.3333, 0.4423], ["N", 0.0, 0.5, 0.4284], ["N", 0.1667, 0.8333, 0.4284], ["N", 0.0, 0.0, 0.4284], ["N", 0.1667, 0.3333, 0.4284], ["N", 0.3333, 0.6667, 0.4284], ["N", 0.3333, 0.1667, 0.4284], ["N", 0.5, 0.5, 0.4284], ["N", 0.6667, 0.8333, 0.4284], ["N", 0.5, 0.0, 0.4284], ["N", 0.6667, 0.3333, 0.4284], ["N", 0.8333, 0.6667, 0.4284], ["N", 0.8333, 0.1667, 0.4284], ["Ga", 0.0, 0.5, 0.3857], ["Ga", 0.1667, 0.8333, 0.3857], ["Ga", 0.0, 0.0, 0.3857], ["Ga", 0.1667, 0.3333, 0.3857], ["Ga", 0.3333, 0.6667, 0.3857], ["Ga", 0.3333, 0.1667, 0.3857], ["Ga", 0.5, 0.5, 0.3857], ["Ga", 0.6667, 0.8333, 0.3857], ["Ga", 0.5, 0.0, 0.3857], ["Ga", 0.6667, 0.3333, 0.3857], ["Ga", 0.8333, 0.6667, 0.3857], ["Ga", 0.8333, 0.1667, 0.3857], ["N", 0.1667, 0.6667, 0.3717], ["N", 0.3333, 1.0, 0.3717], ["N", 0.1667, 0.1667, 0.3717], ["N", 0.3333, 0.5, 0.3717], ["N", 0.5, 0.8333, 0.3717], ["N", 0.5, 0.3333, 0.3717], ["N", 0.6667, 0.6667, 0.3717], ["N", 0.8333, 1.0, 0.3717], ["N", 0.6667, 0.1667, 0.3717], ["N", 0.8333, 0.5, 0.3717], ["N", 0.0, 0.8333, 0.3717], ["N", 1.0, 0.3333, 0.3717], ["H", 0.3333, 1.0, 0.3494], ["H", 0.1667, 0.1667, 0.3494], ["H", 0.3333, 0.5, 0.3494], ["H", 0.5, 0.8333, 0.3494], ["H", 0.6667, 0.6667, 0.3494], ["H", 0.6667, 0.1667, 0.3494], ["H", 0.8333, 0.5, 0.3494], ["H", 0.0, 0.8333, 0.3494], ["H", 1.0, 0.3333, 0.3494], ["Ga", 0.9946, 0.5009, 0.0013], ["Ga", 0.1569, 0.8279, 0.9995], ["Ga", 0.9935, 0.0001, 0.0022], ["Ga", 0.165, 0.3337, 0.0037], ["Ga", 0.328, 0.6635, 0.0001], ["Ga", 0.331, 0.1677, 0.9986], ["Ga", 0.4935, 0.4964, 0.9976], ["Ga", 0.666, 0.8343, 0.9987], ["Ga", 0.4969, 0.0001, 0.0065], ["Ga", 0.6643, 0.3367, 0.9997], ["Ga", 0.8237, 0.6651, 0.999], ["Ga", 0.8372, 0.17, 0.0013], ["N", 0.1661, 0.6689, 0.0142], ["N", 0.3281, 0.9979, 0.0131], ["N", 0.1652, 0.1649, 0.0145], ["N", 0.3333, 0.5017, 0.015], ["N", 0.4976, 0.8327, 0.0128], ["N", 0.4946, 0.3313, 0.0137], ["N", 0.6572, 0.6652, 0.0133], ["N", 0.8273, 0.9999, 0.0149], ["N", 0.6659, 0.168, 0.0129], ["N", 0.8266, 0.5007, 0.0149], ["N", 0.993, 0.8315, 0.0144], ["N", 0.998, 0.3352, 0.0158], ["Ga", 0.1667, 0.667, 0.0567], ["Ga", 0.3307, 0.9997, 0.057], ["Ga", 0.1669, 0.1663, 0.057], ["Ga", 0.3347, 0.5006, 0.057], ["Ga", 0.5001, 0.8314, 0.0569], ["Ga", 0.4991, 0.3336, 0.0562], ["Ga", 0.6655, 0.6659, 0.0559], ["Ga", 0.8325, 0.9996, 0.0571], ["Ga", 0.6684, 0.169, 0.0571], ["Ga", 0.8326, 0.5007, 0.0568], ["Ga", 0.9985, 0.8322, 0.0567], ["Ga", 0.0, 0.3342, 0.0576], ["N", 0.0, 0.5, 0.0707], ["N", 0.1667, 0.8333, 0.0707], ["N", 0.0, 0.0, 0.0707], ["N", 0.1667, 0.3333, 0.0707], ["N", 0.3333, 0.6667, 0.0707], ["N", 0.3333, 0.1667, 0.0707], ["N", 0.5, 0.5, 0.0707], ["N", 0.6667, 0.8333, 0.0707], ["N", 0.5, 0.0, 0.0707], ["N", 0.6667, 0.3333, 0.0707], ["N", 0.8333, 0.6667, 0.0707], ["N", 0.8333, 0.1667, 0.0707], ["Ga", 0.0, 0.5, 0.1134], ["Ga", 0.1667, 0.8333, 0.1134], ["Ga", 0.0, 0.0, 0.1134], ["Ga", 0.1667, 0.3333, 0.1134], ["Ga", 0.3333, 0.6667, 0.1134], ["Ga", 0.3333, 0.1667, 0.1134], ["Ga", 0.5, 0.5, 0.1134], ["Ga", 0.6667, 0.8333, 0.1134], ["Ga", 0.5, 0.0, 0.1134], ["Ga", 0.6667, 0.3333, 0.1134], ["Ga", 0.8333, 0.6667, 0.1134], ["Ga", 0.8333, 0.1667, 0.1134], ["N", 0.1667, 0.6667, 0.1273], ["N", 0.3333, 1.0, 0.1273], ["N", 0.1667, 0.1667, 0.1273], ["N", 0.3333, 0.5, 0.1273], ["N", 0.5, 0.8333, 0.1273], ["N", 0.5, 0.3333, 0.1273], ["N", 0.6667, 0.6667, 0.1273], ["N", 0.8333, 1.0, 0.1273], ["N", 0.6667, 0.1667, 0.1273], ["N", 0.8333, 0.5, 0.1273], ["N", 0.0, 0.8333, 0.1273], ["N", 1.0, 0.3333, 0.1273], ["Ga", 0.1667, 0.6667, 0.1701], ["Ga", 0.3333, 1.0, 0.1701], ["Ga", 0.1667, 0.1667, 0.1701], ["Ga", 0.3333, 0.5, 0.1701], ["Ga", 0.5, 0.8333, 0.1701], ["Ga", 0.5, 0.3333, 0.1701], ["Ga", 0.6667, 0.6667, 0.1701], ["Ga", 0.8333, 1.0, 0.1701], ["Ga", 0.6667, 0.1667, 0.1701], ["Ga", 0.8333, 0.5, 0.1701], ["Ga", 0.0, 0.8333, 0.1701], ["Ga", 1.0, 0.3333, 0.1701], ["N", 0.0, 0.5, 0.184], ["N", 0.1667, 0.8333, 0.184], ["N", 0.0, 0.0, 0.184], ["N", 0.1667, 0.3333, 0.184], ["N", 0.3333, 0.6667, 0.184], ["N", 0.3333, 0.1667, 0.184], ["N", 0.5, 0.5, 0.184], ["N", 0.6667, 0.8333, 0.184], ["N", 0.5, 0.0, 0.184], ["N", 0.6667, 0.3333, 0.184], ["N", 0.8333, 0.6667, 0.184], ["N", 0.8333, 0.1667, 0.184], ["Ga", 0.0, 0.5, 0.2267], ["Ga", 0.1667, 0.8333, 0.2267], ["Ga", 0.0, 0.0, 0.2267], ["Ga", 0.1667, 0.3333, 0.2267], ["Ga", 0.3333, 0.6667, 0.2267], ["Ga", 0.3333, 0.1667, 0.2267], ["Ga", 0.5, 0.5, 0.2267], ["Ga", 0.6667, 0.8333, 0.2267], ["Ga", 0.5, 0.0, 0.2267], ["Ga", 0.6667, 0.3333, 0.2267], ["Ga", 0.8333, 0.6667, 0.2267], ["Ga", 0.8333, 0.1667, 0.2267], ["N", 0.1667, 0.6667, 0.2407], ["N", 0.3333, 1.0, 0.2407], ["N", 0.1667, 0.1667, 0.2407], ["N", 0.3333, 0.5, 0.2407], ["N", 0.5, 0.8333, 0.2407], ["N", 0.5, 0.3333, 0.2407], ["N", 0.6667, 0.6667, 0.2407], ["N", 0.8333, 1.0, 0.2407], ["N", 0.6667, 0.1667, 0.2407], ["N", 0.8333, 0.5, 0.2407], ["N", 0.0, 0.8333, 0.2407], ["N", 1.0, 0.3333, 0.2407], ["H", 0.3333, 1.0, 0.263], ["H", 0.1667, 0.1667, 0.263], ["H", 0.3333, 0.5, 0.263], ["H", 0.5, 0.8333, 0.263], ["H", 0.6667, 0.6667, 0.263], ["H", 0.6667, 0.1667, 0.263], ["H", 0.8333, 0.5, 0.263], ["H", 0.0, 0.8333, 0.263], ["H", 1.0, 0.3333, 0.263], ["O", 0.3614, 0.537, 0.8981], ["Ga", 0.95, 0.6239, 0.9435], ["O", 0.8377, 0.8727, 0.814], ["O", 0.0111, 0.7678, 0.7072], ["N", 0.5111, 0.5173, 0.6552], ["O", 0.9434, 0.7966, 0.766], ["O", 0.1512, 0.6476, 0.7346], ["O", 0.6913, 0.859, 0.9584], ["O", 0.0296, 0.7074, 0.9076], ["O", 0.9809, 0.074, 0.8512], ["O", 0.9975, 0.5083, 0.6524], ["N", 0.799, 0.6435, 0.9581], ["Ta", 0.173, 0.5058, 0.876], ["Ga", 0.7608, 0.761, 0.9354], ["Ta", 0.5657, 0.9908, 0.8959], ["N", 0.4935, 0.3033, 0.9022], ["O", 0.2382, 0.877, 0.8588], ["O", 0.4962, 0.488, 0.8541], ["Ga", 0.5657, 0.0904, 0.8243], ["Ga", 0.1799, 0.8229, 0.7279], ["O", 0.6947, 0.2762, 0.759], ["Ga", 0.1137, 0.9497, 0.7814], ["N", 0.8361, 0.2321, 0.7187], ["Ta", 0.6242, 0.1048, 0.7282], ["O", 0.7329, 0.0878, 0.9149], ["O", 0.9365, 0.5958, 0.8334], ["Ga", 0.3819, 0.1336, 0.9217], ["Ta", 0.6137, 0.3638, 0.7823], ["Ga", 0.5036, 0.339, 0.6672], ["N", 0.7048, 0.5531, 0.8025], ["Ta", 0.9096, 0.6334, 0.7938], ["O", 0.1874, 0.0072, 0.9088], ["Ga", 0.2379, 0.7767, 0.8258], ["O", 0.793, 0.4956, 0.9127], ["O", 0.5347, 0.8165, 0.8871], ["O", 0.4487, 0.2917, 0.761], ["O", 0.1631, 0.1854, 0.7375], ["O", 0.5775, 0.1006, 0.8639], ["O", 0.2509, 0.6909, 0.8945], ["Ta", 0.3248, 0.9778, 0.6717], ["O", 0.9257, 0.0535, 0.7005], ["N", 0.983, 0.496, 0.9614], ["N", 0.1121, 0.3808, 0.7018], ["N", 0.5398, 0.7122, 0.7971], ["Ga", 0.7721, 0.0056, 0.6773], ["O", 0.3007, 0.1297, 0.9587], ["O", 0.7188, 0.7107, 0.7087], ["O", 0.7097, 0.8474, 0.6533], ["N", 0.8892, 0.4761, 0.7021], ["O", 0.1667, 0.8427, 0.6507], ["Ga", 0.8704, 0.4293, 0.7423], ["Ga", 0.851, 0.7111, 0.7309], ["O", 0.2629, 0.3917, 0.8076], ["Ga", 0.5428, 0.8761, 0.7908], ["O", 0.2358, 0.0554, 0.6966], ["O", 0.84, 0.6724, 0.6532], ["Ga", 0.1216, 0.9807, 0.9464], ["Ta", 0.9908, 0.1868, 0.7307], ["O", 0.9845, 0.0035, 0.9616], ["O", 0.1637, 0.3417, 0.8619], ["O", 0.7119, 0.4394, 0.8615], ["Ta", 0.321, 0.4833, 0.6731], ["Ta", 0.8716, 0.8931, 0.8682], ["O", 0.6647, 0.3516, 0.6543], ["Ga", 0.6833, 0.6764, 0.6708], ["O", 0.1684, 0.3521, 0.9637], ["Ta", 0.5156, 0.3345, 0.8581], ["N", 0.559, 0.2552, 0.8173], ["Ga", 0.6739, 0.6951, 0.8161], ["Ga", 0.9539, 0.6317, 0.6771], ["O", 0.0726, 0.3604, 0.7583], ["Ga", 0.5369, 0.6456, 0.8812], ["Ta", 0.6157, 0.444, 0.9323], ["O", 0.3613, 0.6101, 0.7043], ["O", 0.8442, 0.1788, 0.655], ["Ta", 0.0933, 0.455, 0.8003], ["O", 0.3407, 0.6503, 0.9595], ["O", 0.7898, 0.5432, 0.7524], ["O", 0.6278, 0.3269, 0.9602], ["O", 0.4968, 0.1559, 0.7126], ["N", 0.1832, 0.5838, 0.8348], ["O", 0.8783, 0.1822, 0.9614], ["N", 0.4076, 0.9762, 0.9174], ["Ta", 0.3186, 0.4958, 0.9396], ["O", 0.6846, 0.7558, 0.8557], ["O", 0.637, 0.6198, 0.9103], ["Ta", 0.2228, 0.844, 0.8978], ["O", 0.9354, 0.7705, 0.8664], ["O", 0.3169, 0.6155, 0.6491], ["O", 0.5494, 0.9738, 0.7577], ["O", 0.3939, 0.34, 0.6988], ["O", 0.3702, 0.1681, 0.6499], ["O", 0.1932, 0.3281, 0.6499], ["Ta", 0.2261, 0.5261, 0.7351], ["Ta", 0.8958, 0.0591, 0.8034], ["N", 0.4674, 0.4712, 0.9557], ["O", 0.316, 0.2009, 0.8464], ["O", 0.113, 0.7998, 0.8016], ["O", 0.121, 0.8202, 0.9595], ["O", 0.4192, 0.9085, 0.8134], ["N", 0.0921, 0.0881, 0.7994], ["O", 0.9888, 0.2607, 0.8144], ["O", 0.3628, 0.4838, 0.7496], ["O", 0.631, 0.9907, 0.6995], ["O", 0.6985, 0.0361, 0.8107], ["Ga", 0.0048, 0.3575, 0.9466], ["O", 0.8774, 0.0672, 0.7627], ["Ta", 0.8923, 0.5712, 0.8745], ["Ta", 0.9388, 0.3518, 0.6839], ["Ta", 0.3262, 0.1863, 0.7264], ["O", 0.2359, 0.9834, 0.751], ["O", 0.2517, 0.5993, 0.7786], ["O", 0.3241, 0.8709, 0.7023], ["Ta", 0.175, 0.2269, 0.8314], ["Ga", 0.3928, 0.5477, 0.7863], ["N", 0.8568, 0.9155, 0.909], ["Ga", 0.831, 0.0257, 0.9385], ["N", 0.9527, 0.4896, 0.782], ["O", 0.1255, 0.4083, 0.9159], ["O", 0.476, 0.9874, 0.6505], ["O", 0.9841, 0.4681, 0.8784]]}, "structure_after_r2scan": {"lattice_angstrom": [[9.567, 5.524, 0.0], [-9.567, 5.524, 0.0], [0.0, 0.0, 45.816]], "sites_fractional": [["Ga", 0.0038, 0.502, 0.6125], ["Ga", 0.1715, 0.8348, 0.6108], ["Ga", 0.0029, 0.0003, 0.6057], ["Ga", 0.1722, 0.3346, 0.6113], ["Ga", 0.3347, 0.6633, 0.6115], ["Ga", 0.3408, 0.168, 0.611], ["Ga", 0.5031, 0.5041, 0.613], ["Ga", 0.6712, 0.8348, 0.6131], ["Ga", 0.5027, 0.0016, 0.6119], ["Ga", 0.6683, 0.3355, 0.6148], ["Ga", 0.8354, 0.6637, 0.6128], ["Ga", 0.8373, 0.1725, 0.614], ["N", 0.1696, 0.6675, 0.5981], ["N", 0.336, 0.0001, 0.5967], ["N", 0.1707, 0.1654, 0.5978], ["N", 0.3377, 0.4995, 0.5966], ["N", 0.5042, 0.8329, 0.5991], ["N", 0.5044, 0.3383, 0.598], ["N", 0.6721, 0.6701, 0.5987], ["N", 0.8364, 0.0044, 0.599], ["N", 0.6709, 0.1696, 0.5992], ["N", 0.8361, 0.4998, 0.5985], ["N", 0.0009, 0.832, 0.5982], ["N", 0.0036, 0.3346, 0.5988], ["Ga", 0.167, 0.6661, 0.5557], ["Ga", 0.334, 0.0002, 0.5551], ["Ga", 0.169, 0.1682, 0.5549], ["Ga", 0.3347, 0.5001, 0.5552], ["Ga", 0.5003, 0.8332, 0.5562], ["Ga", 0.5016, 0.335, 0.556], ["Ga", 0.6669, 0.6666, 0.5562], ["Ga", 0.8318, 0.0009, 0.5555], ["Ga", 0.6672, 0.1679, 0.5565], ["Ga", 0.833, 0.4991, 0.5562], ["Ga", 0.9997, 0.8312, 0.5551], ["Ga", 0.0002, 0.3337, 0.5562], ["N", 0.0, 0.5, 0.5417], ["N", 0.1667, 0.8333, 0.5417], ["N", 0.0, 0.0, 0.5417], ["N", 0.1667, 0.3333, 0.5417], ["N", 0.3333, 0.6667, 0.5417], ["N", 0.3333, 0.1667, 0.5417], ["N", 0.5, 0.5, 0.5417], ["N", 0.6667, 0.8333, 0.5417], ["N", 0.5, 0.0, 0.5417], ["N", 0.6667, 0.3333, 0.5417], ["N", 0.8333, 0.6667, 0.5417], ["N", 0.8333, 0.1667, 0.5417], ["Ga", 0.0, 0.5, 0.499], ["Ga", 0.1667, 0.8333, 0.499], ["Ga", 0.0, 0.0, 0.499], ["Ga", 0.1667, 0.3333, 0.499], ["Ga", 0.3333, 0.6667, 0.499], ["Ga", 0.3333, 0.1667, 0.499], ["Ga", 0.5, 0.5, 0.499], ["Ga", 0.6667, 0.8333, 0.499], ["Ga", 0.5, 0.0, 0.499], ["Ga", 0.6667, 0.3333, 0.499], ["Ga", 0.8333, 0.6667, 0.499], ["Ga", 0.8333, 0.1667, 0.499], ["N", 0.1667, 0.6667, 0.4851], ["N", 0.3333, 1.0, 0.4851], ["N", 0.1667, 0.1667, 0.4851], ["N", 0.3333, 0.5, 0.4851], ["N", 0.5, 0.8333, 0.4851], ["N", 0.5, 0.3333, 0.4851], ["N", 0.6667, 0.6667, 0.4851], ["N", 0.8333, 1.0, 0.4851], ["N", 0.6667, 0.1667, 0.4851], ["N", 0.8333, 0.5, 0.4851], ["N", 0.0, 0.8333, 0.4851], ["N", 1.0, 0.3333, 0.4851], ["Ga", 0.1667, 0.6667, 0.4423], ["Ga", 0.3333, 1.0, 0.4423], ["Ga", 0.1667, 0.1667, 0.4423], ["Ga", 0.3333, 0.5, 0.4423], ["Ga", 0.5, 0.8333, 0.4423], ["Ga", 0.5, 0.3333, 0.4423], ["Ga", 0.6667, 0.6667, 0.4423], ["Ga", 0.8333, 1.0, 0.4423], ["Ga", 0.6667, 0.1667, 0.4423], ["Ga", 0.8333, 0.5, 0.4423], ["Ga", 0.0, 0.8333, 0.4423], ["Ga", 1.0, 0.3333, 0.4423], ["N", 0.0, 0.5, 0.4284], ["N", 0.1667, 0.8333, 0.4284], ["N", 0.0, 0.0, 0.4284], ["N", 0.1667, 0.3333, 0.4284], ["N", 0.3333, 0.6667, 0.4284], ["N", 0.3333, 0.1667, 0.4284], ["N", 0.5, 0.5, 0.4284], ["N", 0.6667, 0.8333, 0.4284], ["N", 0.5, 0.0, 0.4284], ["N", 0.6667, 0.3333, 0.4284], ["N", 0.8333, 0.6667, 0.4284], ["N", 0.8333, 0.1667, 0.4284], ["Ga", 0.0, 0.5, 0.3857], ["Ga", 0.1667, 0.8333, 0.3857], ["Ga", 0.0, 0.0, 0.3857], ["Ga", 0.1667, 0.3333, 0.3857], ["Ga", 0.3333, 0.6667, 0.3857], ["Ga", 0.3333, 0.1667, 0.3857], ["Ga", 0.5, 0.5, 0.3857], ["Ga", 0.6667, 0.8333, 0.3857], ["Ga", 0.5, 0.0, 0.3857], ["Ga", 0.6667, 0.3333, 0.3857], ["Ga", 0.8333, 0.6667, 0.3857], ["Ga", 0.8333, 0.1667, 0.3857], ["N", 0.1667, 0.6667, 0.3717], ["N", 0.3333, 1.0, 0.3717], ["N", 0.1667, 0.1667, 0.3717], ["N", 0.3333, 0.5, 0.3717], ["N", 0.5, 0.8333, 0.3717], ["N", 0.5, 0.3333, 0.3717], ["N", 0.6667, 0.6667, 0.3717], ["N", 0.8333, 1.0, 0.3717], ["N", 0.6667, 0.1667, 0.3717], ["N", 0.8333, 0.5, 0.3717], ["N", 0.0, 0.8333, 0.3717], ["N", 1.0, 0.3333, 0.3717], ["H", 0.3333, 1.0, 0.3494], ["H", 0.1667, 0.1667, 0.3494], ["H", 0.3333, 0.5, 0.3494], ["H", 0.5, 0.8333, 0.3494], ["H", 0.6667, 0.6667, 0.3494], ["H", 0.6667, 0.1667, 0.3494], ["H", 0.8333, 0.5, 0.3494], ["H", 0.0, 0.8333, 0.3494], ["H", 1.0, 0.3333, 0.3494], ["Ga", 0.995, 0.499, 0.001], ["Ga", 0.1575, 0.8271, 0.9993], ["Ga", 0.9945, 0.9995, 0.0016], ["Ga", 0.166, 0.3329, 0.0036], ["Ga", 0.3287, 0.6624, 0.9997], ["Ga", 0.3317, 0.1666, 0.9982], ["Ga", 0.4939, 0.4949, 0.9975], ["Ga", 0.6669, 0.8329, 0.9985], ["Ga", 0.4975, 0.9994, 0.006], ["Ga", 0.6646, 0.3362, 0.9995], ["Ga", 0.8246, 0.6643, 0.9988], ["Ga", 0.8376, 0.1683, 0.001], ["N", 0.1666, 0.6677, 0.0141], ["N", 0.3288, 0.9972, 0.0132], ["N", 0.1662, 0.1643, 0.0144], ["N", 0.334, 0.5012, 0.015], ["N", 0.4984, 0.8321, 0.0128], ["N", 0.495, 0.33, 0.0137], ["N", 0.6578, 0.6642, 0.0133], ["N", 0.8284, 0.9988, 0.0149], ["N", 0.6668, 0.1675, 0.0129], ["N", 0.8274, 0.4999, 0.0149], ["N", 0.9938, 0.8311, 0.0144], ["N", 0.9986, 0.3337, 0.0158], ["Ga", 0.1668, 0.6669, 0.0564], ["Ga", 0.3307, 0.9997, 0.0567], ["Ga", 0.167, 0.1661, 0.0568], ["Ga", 0.3348, 0.5006, 0.0568], ["Ga", 0.5002, 0.8313, 0.0567], ["Ga", 0.499, 0.3335, 0.056], ["Ga", 0.6654, 0.6656, 0.0558], ["Ga", 0.8326, 0.9995, 0.0569], ["Ga", 0.6685, 0.1689, 0.0568], ["Ga", 0.8325, 0.5006, 0.0566], ["Ga", 0.9984, 0.8322, 0.0564], ["Ga", 0.0, 0.334, 0.0575], ["N", 0.0, 0.5, 0.0707], ["N", 0.1667, 0.8333, 0.0707], ["N", 0.0, 0.0, 0.0707], ["N", 0.1667, 0.3333, 0.0707], ["N", 0.3333, 0.6667, 0.0707], ["N", 0.3333, 0.1667, 0.0707], ["N", 0.5, 0.5, 0.0707], ["N", 0.6667, 0.8333, 0.0707], ["N", 0.5, 0.0, 0.0707], ["N", 0.6667, 0.3333, 0.0707], ["N", 0.8333, 0.6667, 0.0707], ["N", 0.8333, 0.1667, 0.0707], ["Ga", 0.0, 0.5, 0.1134], ["Ga", 0.1667, 0.8333, 0.1134], ["Ga", 0.0, 0.0, 0.1134], ["Ga", 0.1667, 0.3333, 0.1134], ["Ga", 0.3333, 0.6667, 0.1134], ["Ga", 0.3333, 0.1667, 0.1134], ["Ga", 0.5, 0.5, 0.1134], ["Ga", 0.6667, 0.8333, 0.1134], ["Ga", 0.5, 0.0, 0.1134], ["Ga", 0.6667, 0.3333, 0.1134], ["Ga", 0.8333, 0.6667, 0.1134], ["Ga", 0.8333, 0.1667, 0.1134], ["N", 0.1667, 0.6667, 0.1273], ["N", 0.3333, 1.0, 0.1273], ["N", 0.1667, 0.1667, 0.1273], ["N", 0.3333, 0.5, 0.1273], ["N", 0.5, 0.8333, 0.1273], ["N", 0.5, 0.3333, 0.1273], ["N", 0.6667, 0.6667, 0.1273], ["N", 0.8333, 1.0, 0.1273], ["N", 0.6667, 0.1667, 0.1273], ["N", 0.8333, 0.5, 0.1273], ["N", 0.0, 0.8333, 0.1273], ["N", 1.0, 0.3333, 0.1273], ["Ga", 0.1667, 0.6667, 0.1701], ["Ga", 0.3333, 1.0, 0.1701], ["Ga", 0.1667, 0.1667, 0.1701], ["Ga", 0.3333, 0.5, 0.1701], ["Ga", 0.5, 0.8333, 0.1701], ["Ga", 0.5, 0.3333, 0.1701], ["Ga", 0.6667, 0.6667, 0.1701], ["Ga", 0.8333, 1.0, 0.1701], ["Ga", 0.6667, 0.1667, 0.1701], ["Ga", 0.8333, 0.5, 0.1701], ["Ga", 0.0, 0.8333, 0.1701], ["Ga", 1.0, 0.3333, 0.1701], ["N", 0.0, 0.5, 0.184], ["N", 0.1667, 0.8333, 0.184], ["N", 0.0, 0.0, 0.184], ["N", 0.1667, 0.3333, 0.184], ["N", 0.3333, 0.6667, 0.184], ["N", 0.3333, 0.1667, 0.184], ["N", 0.5, 0.5, 0.184], ["N", 0.6667, 0.8333, 0.184], ["N", 0.5, 0.0, 0.184], ["N", 0.6667, 0.3333, 0.184], ["N", 0.8333, 0.6667, 0.184], ["N", 0.8333, 0.1667, 0.184], ["Ga", 0.0, 0.5, 0.2267], ["Ga", 0.1667, 0.8333, 0.2267], ["Ga", 0.0, 0.0, 0.2267], ["Ga", 0.1667, 0.3333, 0.2267], ["Ga", 0.3333, 0.6667, 0.2267], ["Ga", 0.3333, 0.1667, 0.2267], ["Ga", 0.5, 0.5, 0.2267], ["Ga", 0.6667, 0.8333, 0.2267], ["Ga", 0.5, 0.0, 0.2267], ["Ga", 0.6667, 0.3333, 0.2267], ["Ga", 0.8333, 0.6667, 0.2267], ["Ga", 0.8333, 0.1667, 0.2267], ["N", 0.1667, 0.6667, 0.2407], ["N", 0.3333, 1.0, 0.2407], ["N", 0.1667, 0.1667, 0.2407], ["N", 0.3333, 0.5, 0.2407], ["N", 0.5, 0.8333, 0.2407], ["N", 0.5, 0.3333, 0.2407], ["N", 0.6667, 0.6667, 0.2407], ["N", 0.8333, 1.0, 0.2407], ["N", 0.6667, 0.1667, 0.2407], ["N", 0.8333, 0.5, 0.2407], ["N", 0.0, 0.8333, 0.2407], ["N", 1.0, 0.3333, 0.2407], ["H", 0.3333, 1.0, 0.263], ["H", 0.1667, 0.1667, 0.263], ["H", 0.3333, 0.5, 0.263], ["H", 0.5, 0.8333, 0.263], ["H", 0.6667, 0.6667, 0.263], ["H", 0.6667, 0.1667, 0.263], ["H", 0.8333, 0.5, 0.263], ["H", 0.0, 0.8333, 0.263], ["H", 1.0, 0.3333, 0.263], ["O", 0.3597, 0.5316, 0.898], ["Ga", 0.9447, 0.6141, 0.9431], ["O", 0.8371, 0.867, 0.8146], ["O", 0.0092, 0.7607, 0.7073], ["N", 0.5109, 0.5139, 0.6553], ["O", 0.9437, 0.7899, 0.766], ["O", 0.1538, 0.6465, 0.7356], ["O", 0.6923, 0.8552, 0.9584], ["O", 0.0284, 0.7022, 0.908], ["O", 0.9808, 0.0698, 0.8511], ["O", 0.9941, 0.5014, 0.6526], ["N", 0.7996, 0.6409, 0.9583], ["Ta", 0.1707, 0.4988, 0.8762], ["Ga", 0.7588, 0.7549, 0.9351], ["Ta", 0.5667, 0.9855, 0.8949], ["N", 0.4935, 0.2962, 0.9018], ["O", 0.2448, 0.8706, 0.859], ["O", 0.4913, 0.4791, 0.8539], ["Ga", 0.5641, 0.0845, 0.8238], ["Ga", 0.1791, 0.8191, 0.7279], ["O", 0.6923, 0.2674, 0.758], ["Ga", 0.1137, 0.9444, 0.7816], ["N", 0.8359, 0.2229, 0.7183], ["Ta", 0.6228, 0.0964, 0.7279], ["O", 0.7307, 0.0815, 0.9149], ["O", 0.9368, 0.592, 0.8337], ["Ga", 0.3815, 0.1261, 0.9213], ["Ta", 0.6162, 0.3597, 0.7818], ["Ga", 0.5037, 0.3371, 0.6675], ["N", 0.7044, 0.547, 0.8026], ["Ta", 0.9103, 0.6275, 0.7938], ["O", 0.188, 0.0018, 0.9086], ["Ga", 0.2386, 0.7704, 0.8255], ["O", 0.7925, 0.4905, 0.9133], ["O", 0.5335, 0.8108, 0.8855], ["O", 0.4493, 0.2863, 0.7611], ["O", 0.1648, 0.1823, 0.7376], ["O", 0.5782, 0.0986, 0.8636], ["O", 0.247, 0.6818, 0.8955], ["Ta", 0.3275, 0.9764, 0.6722], ["O", 0.9281, 0.0477, 0.7003], ["N", 0.9835, 0.4909, 0.9613], ["N", 0.1133, 0.3766, 0.7021], ["N", 0.5366, 0.7048, 0.7984], ["Ga", 0.7747, 0.0016, 0.6774], ["O", 0.301, 0.1255, 0.9585], ["O", 0.7157, 0.7007, 0.709], ["O", 0.711, 0.8435, 0.6532], ["N", 0.8874, 0.4697, 0.7028], ["O", 0.1705, 0.8434, 0.6508], ["Ga", 0.8685, 0.4225, 0.7427], ["Ga", 0.8492, 0.7034, 0.7313], ["O", 0.2588, 0.3835, 0.8077], ["Ga", 0.5434, 0.8694, 0.7909], ["O", 0.2347, 0.0506, 0.6966], ["O", 0.8382, 0.6666, 0.6534], ["Ga", 0.1211, 0.976, 0.9459], ["Ta", 0.9915, 0.1796, 0.7309], ["O", 0.9866, 0.0031, 0.9613], ["O", 0.1601, 0.3352, 0.8617], ["O", 0.7109, 0.4405, 0.8624], ["Ta", 0.3194, 0.4798, 0.6737], ["Ta", 0.873, 0.888, 0.8678], ["O", 0.6637, 0.348, 0.6543], ["Ga", 0.6823, 0.6717, 0.671], ["O", 0.1681, 0.3499, 0.9639], ["Ta", 0.5171, 0.3291, 0.8573], ["N", 0.5601, 0.2508, 0.8172], ["Ga", 0.6739, 0.689, 0.8164], ["Ga", 0.9494, 0.6225, 0.6776], ["O", 0.0701, 0.3536, 0.7583], ["Ga", 0.5351, 0.6384, 0.8808], ["Ta", 0.6134, 0.4367, 0.9314], ["O", 0.3586, 0.6045, 0.7046], ["O", 0.8462, 0.1742, 0.6549], ["Ta", 0.0909, 0.4465, 0.8009], ["O", 0.3405, 0.6463, 0.9595], ["O", 0.7865, 0.5353, 0.7529], ["O", 0.6259, 0.3234, 0.9603], ["O", 0.494, 0.1469, 0.7122], ["N", 0.1813, 0.5774, 0.8352], ["O", 0.8773, 0.1772, 0.9614], ["N", 0.4093, 0.9696, 0.9172], ["Ta", 0.3185, 0.4918, 0.9395], ["O", 0.6879, 0.7436, 0.8564], ["O", 0.6335, 0.6115, 0.9105], ["Ta", 0.223, 0.8374, 0.8978], ["O", 0.9451, 0.7726, 0.8665], ["O", 0.3187, 0.6138, 0.6496], ["O", 0.5515, 0.9666, 0.7574], ["O", 0.394, 0.3364, 0.6992], ["O", 0.3708, 0.1665, 0.6501], ["O", 0.1906, 0.325, 0.6501], ["Ta", 0.224, 0.5209, 0.736], ["Ta", 0.8946, 0.0531, 0.8034], ["N", 0.4665, 0.4674, 0.956], ["O", 0.3154, 0.1924, 0.847], ["O", 0.113, 0.794, 0.8018], ["O", 0.1219, 0.8178, 0.9598], ["O", 0.4187, 0.9032, 0.8126], ["N", 0.092, 0.0829, 0.7995], ["O", 0.9861, 0.2524, 0.8143], ["O", 0.3621, 0.4807, 0.75], ["O", 0.6306, 0.9829, 0.6991], ["O", 0.698, 0.0292, 0.8108], ["Ga", 0.0042, 0.3518, 0.9463], ["O", 0.8782, 0.0602, 0.7625], ["Ta", 0.8943, 0.5697, 0.8745], ["Ta", 0.9388, 0.3452, 0.6846], ["Ta", 0.3272, 0.1814, 0.7267], ["O", 0.237, 0.9801, 0.751], ["O", 0.2486, 0.5911, 0.7795], ["O", 0.3237, 0.866, 0.7023], ["Ta", 0.1756, 0.219, 0.8319], ["Ga", 0.3909, 0.5403, 0.7872], ["N", 0.8547, 0.9086, 0.9086], ["Ga", 0.8318, 0.0212, 0.938], ["N", 0.9474, 0.4798, 0.7826], ["O", 0.1234, 0.3982, 0.9157], ["O", 0.4804, 0.9896, 0.6509], ["O", 0.9823, 0.4632, 0.8787]]}, "definitions": "The barrier for holes is the channel's valence edge less the insulator's, and that for electrons is the insulator's conduction edge less the channel's. By our own rule, the glass's valence edge passes over one filled level for every 20 anions, which in oxides usually puts it 0.2 to 0.7 eV under the highest, and with nitrogen can put it further. Its conduction edge passes over up to as many empty levels that are spread over fewer than ten atoms.", "run_times": ["r²SCAN and HSE06 on the channel's crystal (4 atoms): 11 s on 16 vCPUs (Intel Xeon).", "melt, quench and vibrations of the glass with PET-MAD, 6 runs (107 atoms): 861 to 2,246 s each on 4 vCPUs (AMD EPYC, Intel Xeon).", "r²SCAN relaxation of the glass in the DFT code, 6 runs (107 atoms): 145 to 1,886 s each on 16 vCPUs (AMD EPYC).", "levels of the glass in the DFT code, once with HSE06 and twice with dielectric-dependent PBE0, 6 runs (107 atoms): 310 to 446 s each on 16 vCPUs (AMD EPYC, Intel Xeon).", "melt and quench of the insulator on the channel with PET-MAD, 10 runs (289 atoms): 1,033 to 3,364 s each on 16 vCPUs (AMD EPYC).", "r²SCAN relaxation of the stack in the DFT code, 10 runs (379 atoms): 379 to 850 s each on 16 vCPUs (AMD EPYC, Intel Xeon)."]}